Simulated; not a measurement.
{"formula": "K2SrCdSb2", "space_group": "Pmc2_1", "property": "large polarons", "method": {"name": "r²SCAN+rVV10, by Fröhlich's model and Feynman's solution of it, from the band masses, the Born charges and the vibrations at Γ, with the response to a field in r²SCAN", "program": "dft", "known_error": "In our tests on six simple semiconductors and halides, the electrons' coupling lay within 20% of the value that follows from measurements in five (listed by Devreese, arXiv:cond-mat/0004497) and was half of it in CuCl (whose measured phonon we took from memory), and holes, edges of d or f bands and compounds of Pb, Bi or Po weren't tested."}, "notes": ["Spin–orbit coupling is left out. Where an edge is made of the levels of Sb, other than s levels, it can change that carrier's mass severalfold, and the other values change with the mass.", "Masses are in electron masses, at the polar phonons' energy from each band edge, and α is the Fröhlich coupling. The model leaves out short-range forces, which can trap a carrier whatever its α.", "Here k is in the reciprocal vectors of the cell that is given.", "The remaining notes are on the crystal's structure and ground state.", "Without spin–orbit coupling, a narrow gap in r²SCAN+rVV10 of a compound of Sb, Te, Hg or Tl can be too wide as well as too narrow.", "With spin–orbit coupling a gap in r²SCAN+rVV10 is usually too narrow, so it needn't be nearer the real one than the gap without."], "caution": "Some of these results are doubtful; see the notes after them.", "structure": {"cell": {"a": 4.942, "b": 9.827, "c": 8.185}, "sites": [["K", "2a", 0, 0.1616, 0], ["K", "2b", 0.5, 0.0761, 0.3141], ["Sr", "2a", 0, 0.4544, 0.343], ["Cd", "2b", 0.5, 0.3241, 0.6884], ["Sb", "2a", 0, 0.1844, 0.5904], ["Sb", "2b", 0.5, 0.3898, 0.0576]], "relaxed_in": "r²SCAN+rVV10", "starting_structure": "a calculated one from the Materials Project"}, "values": {"electron_frohlich_coupling": 0.5, "electron_polaron_binding_meV": 8.6, "electron_polaron_mass_m_e": 0.14, "hole_frohlich_coupling": null, "hole_polaron_binding_meV": null, "hole_polaron_mass_m_e": null, "mean_longitudinal_polar_phonon_meV": 17}, "ground_state": {"method": "r²SCAN+rVV10", "program": "dft", "energy_above_hull_meV_per_atom": 0, "magnetic_order": "none"}, "notes_on_the_results": {"notes": ["ε∞ is 8.62 and ε₀ is 14.5, and 1/ε∞ − 1/ε₀, as a mean over directions, is 0.0474. The longitudinal polar modes that screen most lie between 12 and 20 meV.", "Electrons, at Γ: the conductivity mass is 0.13, and α uses ⟨√m⟩² = 0.13. Summed over the polar modes, α is 0.50, and with a mean phonon of 17 meV the length √(ħ/2mω) is 40.7 Å. The polaron is bound by 8.6 meV, and its mass is 0.14.", "Holes, at Γ: the conductivity mass is 0.33, and α uses ⟨√m⟩² = 0.47. Summed over the polar modes, α is 0.92, and with a mean phonon of 17 meV the length √(ħ/2mω) is 21.8 Å. The polaron is bound by 15.9 meV, and its mass is 0.44. With the band's anisotropy, the coupling is taken to add to the polaron's mass as α = 1.57 would in a round band. By direction and band, the masses run from about 0.096 to 1.5 or more, so one mass stands for them only roughly. None of these numbers for the holes counts as a value, since in r²SCAN+rVV10 another valley at the zone-boundary point k = (0, 0.5, 0), or a flat stretch of the band, lies within 0.05 eV of their edge, and the model leaves that out.", "With so narrow a calculated gap, ε∞ and a light band's mass can be far off, and the polarons' values with them."]}, "run_times": {"this_property": ["r²SCAN+rVV10 finite-difference Γ-point phonons with their ground state (12 atoms, 108 k-points): 6.0 min on 16 vCPUs (Intel Xeon).", "r²SCAN DFPT permittivity and Born charges with their ground state (12 atoms, 108 k-points, further k-points of its own for the field's response): 3.7 min on 16 vCPUs (Intel Xeon).", "r²SCAN+rVV10 single point with band energies (12 atoms, 60 k-points, bands at 56 k-points): 9 s on 16 vCPUs (AMD EPYC).", "r²SCAN+rVV10 single point with band energies, 2 runs (12 atoms, 60 k-points, bands at 4 k-points): 23 to 29 s each on 4 vCPUs (Intel Xeon).", "Together these used 2.7 vCPU-hours."]}}